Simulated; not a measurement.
{"material": "Cd(0001) on LiNbO₃(11−20) (lithium niobate structure)", "family": "metal films on oxides and halides", "design": {"metal": "Cd(0001)", "substrate": "LiNbO3(11-20)"}, "interface": "Cd(0001) on LiNbO₃(11−20) (lithium niobate structure)", "metal_structure": "hcp", "model": "A clean film on a clean face, at 0 K. It is strained to a common cell with at least six of its atoms to a layer, and never to a smaller one or a multiple of that, even where the two lattices match, so it usually meets the face at many different sites. The work of adhesion is the work to part them, or twice the metal's surface energy if that is less. The contact angle follows from it by the Young–Dupré equation.", "method": "r²SCAN+rVV10 with PAW at 450 eV, in the DFT code. The learned potential PET-MAD searched for the face's reconstruction and the film's placing, and DFT relaxed the lowest that it found, with the ceramic's lower half held and the film's outer layers rigid. There is no dipole correction. Each material's crystal and surface energy, and an insulator's band edges, were calculated once beforehand, and aren't among this design's timed runs.", "check_against_measurements": {"summary": "The work of adhesion was compared with published wetting, mostly read at second hand (Harding 1970, Ogino 1973, Li 1992, Gladkikh 2015, and others). Nearly all is of liquid drops, whose works were divided by 0.78, the median ratio of the liquids' measured tensions to the calculated surface energies. On 46 pairs, changes were 0.73 J/m² off, against 0.84 for predicting none, but changes of substrate alone were no better than predicting none, and Fe, Co and Ni on silica came out about 1 J/m² too low. So the least change is supported only for a change of metal. A single contact angle, fitted to all pairs, does better, at 0.60. Pairs that reacted in the laboratory were left out, though some are allowed here, such as Ti on MgO. The angle was not scored, and the height and the barrier are unchecked. Three pairs that were found later, on Y₂O₃ and BaTiO₃, were missed by 0.4 to 0.6 J/m², and leave those figures nearly as they are. Only 16 of the listed crystals were compared, so the rest are unchecked, as are films of Sb, Bi and compounds.", "properties": {"work of adhesion": {"bar": "missed, with an error in a change of 0.73 J/m² where at most 0.45 was allowed, and 73% of signs right where 80% were needed", "least_change_taken_as_resolved": "0.8 J/m²"}}, "failed": {"a work of adhesion's change between two substrates": "an error in a change of 0.68 J/m², against a bar of 0.45 and 0.60 for predicting no change"}}, "warnings": ["A barrier below about 1 eV may be no barrier at all, since r²SCAN's Fermi level stops near its own conduction edge, which lies up to 0.8 eV below HSE06's.", "There is no Hubbard U, and no spin unless the metal is a magnet, so electrons that pass to the oxide's cations are poorly described."], "work_of_adhesion_J_per_m2": 0.4, "work_to_part_J_per_m2": 0.4, "work_to_part_before_sides_relax_J_per_m2": 0.57, "work_to_part_by_PET_MAD_J_per_m2": 0.33, "contact_angle_degrees": 97, "metal_surface_energy_J_per_m2": 0.46, "ceramic_surface_energy_mean_of_both_faces_J_per_m2": 1.41, "first_layer_above_highest_ceramic_atom_angstrom": 2.53, "first_layer_to_nearest_ceramic_atom": {"Cd–O": {"least_angstrom": 2.43, "mean_angstrom": 3.1}, "Cd–Li": {"least_angstrom": 3.47, "mean_angstrom": 3.81}, "Cd–Nb": {"least_angstrom": 3.57, "mean_angstrom": 4.17}}, "in_the_top_angstrom_of_a_cell_of_the_bare_face": "3 O, 2 Li and 2 Nb", "area_angstrom2": 81.8, "film_principal_strains": [0.0281, -0.0528], "angle_as_laid_between_film_shortest_in_plane_bond_and_face_shortest_repeat_degrees": 13.1, "k_mesh": [4, 3, 1], "electron_barrier_with_HSE06_edges_eV": 0.54, "ceramic_HSE06_gap_on_its_mesh_eV": 5.07, "barrier_range_over_the_middle_atoms_eV": 0.55, "barrier_definition": "The bulk's HSE06 conduction edge, lined up on the electrostatic potential at the slab's middle atoms, less the slab's r²SCAN+rVV10 Fermi level. The range is the span of those atoms' line-ups. That span is between single sites of a thin, relaxed slab, and isn't the mean's error. In 173 test designs the innermost atoms alone moved the mean by at most about 0.25 eV.", "bulk_HSE06_and_r2SCAN_edges_seconds_on_16_CPUs": 8, "crystals": ["LiNbO₃ is indexed in R3c, with a = 5.114 Å, c = 13.845 Å, as DFT relaxed it. It started from the Crystallography Open Database's entry 2101175, which PET-MAD relaxed first."], "structure_relaxed_by_PET_MAD": {"cell_angstrom": [[-7.495, 0.0, 0.0], [-1.03, -10.909, 0.0], [0.0, 0.0, 32.171]], "elements": ["O", "O", "O", "O", "O", "O", "Li", "Li", "Li", "Li", "Nb", "Nb", "Nb", "Nb", "O", "O", "O", "O", "O", "O", "O", "O", "O", "O", "O", "O", "Li", "Li", "Li", "Li", "Nb", "Nb", "Nb", "Nb", "O", "O", "O", "O", "O", "O", "O", "O", "O", "O", "O", "O", "Li", "Li", "Li", "Li", "Nb", "Nb", "Nb", "Nb", "O", "O", "O", "O", "O", "O", "O", "O", "O", "O", "O", "O", "Li", "Li", "Li", "Li", "Nb", "Nb", "Nb", "Nb", "O", "O", "O", "O", "O", "O", "Cd", "Cd", "Cd", "Cd", "Cd", "Cd", "Cd", "Cd", "Cd", "Cd", "Cd", "Cd", "Cd", "Cd", "Cd", "Cd", "Cd", "Cd", "Cd", "Cd", "Cd", "Cd", "Cd", "Cd", "Cd", "Cd", "Cd", "Cd", "Cd", "Cd", "Cd", "Cd", "Cd", "Cd", "Cd", "Cd", "Cd", "Cd", "Cd", "Cd", "Cd", "Cd", "Cd", "Cd"], "positions_angstrom": [[-5.148, -4.038, 5.5], [-5.663, -9.493, 5.5], [-1.636, -0.36, 5.59], [-2.151, -5.815, 5.59], [-7.332, -2.372, 5.725], [-7.847, -7.826, 5.725], [-7.872, -4.988, 6.167], [-8.387, -10.443, 6.167], [-4.017, -5.349, 6.216], [-4.532, -10.804, 6.216], [-1.603, -1.906, 6.498], [-2.118, -7.36, 6.498], [-5.532, -2.584, 6.416], [-6.047, -8.039, 6.416], [-3.589, -1.994, 6.51], [-4.104, -7.449, 6.51], [-5.825, -0.501, 7.259], [-6.34, -5.956, 7.259], [-1.396, -3.874, 7.388], [-1.911, -9.328, 7.388], [-1.102, -1.205, 8.132], [-1.617, -6.659, 8.132], [-5.934, -3.222, 8.112], [-6.449, -8.677, 8.112], [-3.88, -4.878, 8.302], [-4.396, -10.332, 8.302], [-4.112, -2.791, 9.195], [-4.627, -8.245, 9.195], [-7.661, -2.682, 9.07], [-8.176, -8.136, 9.07], [-5.894, -5.2, 8.887], [-6.409, -10.655, 8.887], [-2.092, -4.782, 8.903], [-2.608, -10.237, 8.903], [-7.602, -4.854, 9.646], [-8.118, -10.308, 9.646], [-2.247, -3.182, 9.888], [-2.762, -8.636, 9.888], [-4.833, -1.161, 9.973], [-5.348, -6.616, 9.973], [-5.126, -3.881, 10.584], [-5.648, -9.336, 10.582], [-1.956, -0.435, 10.692], [-2.472, -5.893, 10.693], [-7.343, -2.158, 10.986], [-7.863, -7.61, 10.981], [-7.961, -5.366, 11.396], [-8.438, -10.822, 11.4], [-4.308, -5.462, 11.389], [-3.787, 0.007, 11.395], [-1.838, -2.092, 11.577], [-2.351, -7.545, 11.578], [-5.565, -2.411, 11.607], [-6.086, -7.873, 11.617], [-3.617, -2.114, 12.213], [-4.136, -7.576, 12.211], [-5.826, -0.475, 12.4], [-6.391, -5.931, 12.393], [-1.356, -3.889, 12.459], [-1.806, -9.342, 12.459], [-1.226, -1.296, 13.346], [-1.773, -6.743, 13.359], [-5.885, -3.092, 13.404], [-6.423, -8.571, 13.394], [-3.941, -4.934, 13.205], [-4.406, -10.333, 13.194], [-3.913, -2.39, 14.268], [-4.318, -7.779, 14.339], [-7.683, -2.736, 14.134], [-8.239, -8.23, 14.12], [-5.936, -5.086, 13.956], [-6.404, -10.549, 13.977], [-2.179, -4.842, 13.842], [-2.654, -10.305, 13.814], [-7.646, -4.736, 14.674], [-8.111, -10.279, 14.694], [-2.683, -3.685, 15.176], [-3.02, -9.089, 15.15], [-4.587, -0.798, 15.153], [-5.259, -6.274, 15.165], [-7.866, -7.71, 18.16], [-10.135, -9.562, 17.403], [-9.776, -12.631, 18.129], [-9.212, -15.641, 17.988], [-12.717, -8.793, 18.362], [-12.415, -11.648, 17.45], [-11.869, -14.663, 17.459], [-10.504, -6.654, 18.354], [-15.065, -10.688, 18.134], [-14.5, -13.702, 18.15], [-14.106, -16.766, 17.473], [-8.91, -6.448, 21.037], [-11.146, -8.457, 21.02], [-10.758, -11.415, 20.919], [-10.352, -14.39, 20.892], [-13.771, -7.419, 21.01], [-13.385, -10.442, 21.041], [-12.972, -13.395, 20.919], [-12.578, -16.341, 21.03], [-8.523, -9.433, 21.022], [-8.12, -12.404, 20.975], [-15.208, -15.382, 20.936], [-7.872, -7.659, 23.885], [-10.103, -9.643, 23.885], [-9.703, -12.618, 23.885], [-9.302, -15.593, 23.885], [-12.735, -8.651, 23.885], [-12.334, -11.626, 23.885], [-11.934, -14.601, 23.885], [-10.503, -6.667, 23.885], [-14.966, -10.634, 23.885], [-14.566, -13.61, 23.885], [-14.166, -16.585, 23.885], [-8.882, -6.337, 26.671], [-11.114, -8.32, 26.671], [-10.713, -11.296, 26.671], [-10.313, -14.271, 26.671], [-13.746, -7.329, 26.671], [-13.345, -10.304, 26.671], [-12.945, -13.279, 26.671], [-12.544, -16.254, 26.671], [-8.482, -9.312, 26.671], [-8.082, -12.287, 26.671], [-15.176, -15.263, 26.671]]}, "structure_relaxed_by_DFT": {"cell_angstrom": [[-7.495, 0.0, 0.0], [-1.03, -10.909, 0.0], [0.0, 0.0, 32.171]], "elements": ["O", "O", "O", "O", "O", "O", "Li", "Li", "Li", "Li", "Nb", "Nb", "Nb", "Nb", "O", "O", "O", "O", "O", "O", "O", "O", "O", "O", "O", "O", "Li", "Li", "Li", "Li", "Nb", "Nb", "Nb", "Nb", "O", "O", "O", "O", "O", "O", "O", "O", "O", "O", "O", "O", "Li", "Li", "Li", "Li", "Nb", "Nb", "Nb", "Nb", "O", "O", "O", "O", "O", "O", "O", "O", "O", "O", "O", "O", "Li", "Li", "Li", "Li", "Nb", "Nb", "Nb", "Nb", "O", "O", "O", "O", "O", "O", "Cd", "Cd", "Cd", "Cd", "Cd", "Cd", "Cd", "Cd", "Cd", "Cd", "Cd", "Cd", "Cd", "Cd", "Cd", "Cd", "Cd", "Cd", "Cd", "Cd", "Cd", "Cd", "Cd", "Cd", "Cd", "Cd", "Cd", "Cd", "Cd", "Cd", "Cd", "Cd", "Cd", "Cd", "Cd", "Cd", "Cd", "Cd", "Cd", "Cd", "Cd", "Cd", "Cd", "Cd"], "positions_angstrom": [[-5.148, -4.038, 5.5], [-5.663, -9.493, 5.5], [-1.636, -0.36, 5.59], [-2.151, -5.815, 5.59], [-7.332, -2.372, 5.725], [-7.847, -7.826, 5.725], [-7.872, -4.988, 6.167], [-8.387, -10.443, 6.167], [-4.017, -5.349, 6.216], [-4.532, -10.804, 6.216], [-1.603, -1.906, 6.498], [-2.118, -7.36, 6.498], [-5.532, -2.584, 6.416], [-6.047, -8.039, 6.416], [-3.589, -1.994, 6.51], [-4.104, -7.449, 6.51], [-5.825, -0.501, 7.259], [-6.34, -5.956, 7.259], [-1.396, -3.874, 7.388], [-1.911, -9.328, 7.388], [-1.102, -1.205, 8.132], [-1.617, -6.659, 8.132], [-5.934, -3.222, 8.112], [-6.449, -8.677, 8.112], [-3.88, -4.878, 8.302], [-4.396, -10.332, 8.302], [-4.112, -2.791, 9.195], [-4.627, -8.245, 9.195], [-7.661, -2.682, 9.07], [-8.176, -8.136, 9.07], [-5.894, -5.2, 8.887], [-6.409, -10.655, 8.887], [-2.092, -4.782, 8.903], [-2.608, -10.237, 8.903], [-7.602, -4.854, 9.646], [-8.118, -10.308, 9.646], [-2.247, -3.182, 9.888], [-2.762, -8.636, 9.888], [-4.833, -1.161, 9.973], [-5.348, -6.616, 9.973], [-5.13, -3.895, 10.572], [-5.655, -9.347, 10.571], [-1.968, -0.434, 10.655], [-2.482, -5.892, 10.654], [-7.341, -2.146, 10.949], [-7.858, -7.593, 10.948], [-7.949, -5.387, 11.398], [-8.431, -10.85, 11.396], [-4.306, -5.449, 11.461], [-3.793, 0.016, 11.454], [-1.82, -2.077, 11.588], [-2.332, -7.529, 11.596], [-5.578, -2.429, 11.624], [-6.1, -7.891, 11.64], [-3.629, -2.113, 12.189], [-4.149, -7.57, 12.195], [-5.8, -0.468, 12.373], [-6.359, -5.926, 12.379], [-1.384, -3.926, 12.392], [-1.842, -9.381, 12.385], [-1.188, -1.282, 13.277], [-1.734, -6.721, 13.286], [-5.938, -3.104, 13.368], [-6.496, -8.588, 13.361], [-3.944, -4.929, 13.38], [-4.411, -10.308, 13.344], [-3.934, -2.432, 14.197], [-4.289, -7.791, 14.288], [-7.686, -2.629, 14.34], [-8.316, -8.129, 14.364], [-5.911, -5.139, 13.98], [-6.41, -10.589, 13.986], [-2.08, -4.769, 13.883], [-2.584, -10.254, 13.835], [-7.659, -4.751, 14.684], [-8.143, -10.357, 14.686], [-2.495, -3.431, 15.048], [-2.799, -8.868, 15.024], [-4.696, -0.929, 15.096], [-5.386, -6.43, 15.118], [-7.803, -7.644, 17.875], [-10.045, -9.545, 17.348], [-9.662, -12.567, 17.728], [-9.2, -15.581, 17.634], [-12.675, -8.68, 17.91], [-12.295, -11.591, 17.356], [-11.854, -14.577, 17.384], [-10.42, -6.615, 17.899], [-14.95, -10.62, 17.825], [-14.488, -13.615, 17.714], [-14.071, -16.642, 17.482], [-8.887, -6.408, 20.635], [-11.108, -8.416, 20.588], [-10.718, -11.381, 20.588], [-10.327, -14.356, 20.443], [-13.741, -7.396, 20.632], [-13.338, -10.403, 20.56], [-12.942, -13.361, 20.564], [-12.554, -16.316, 20.593], [-8.485, -9.4, 20.628], [-8.087, -12.378, 20.553], [-15.18, -15.341, 20.551], [-7.854, -7.679, 23.367], [-10.085, -9.662, 23.367], [-9.685, -12.638, 23.367], [-9.285, -15.613, 23.367], [-12.717, -8.671, 23.367], [-12.317, -11.646, 23.367], [-11.916, -14.621, 23.367], [-10.486, -6.687, 23.367], [-14.949, -10.654, 23.367], [-14.548, -13.629, 23.367], [-14.148, -16.605, 23.367], [-8.865, -6.357, 26.153], [-11.096, -8.34, 26.153], [-10.696, -11.315, 26.153], [-10.295, -14.29, 26.153], [-13.728, -7.348, 26.153], [-13.328, -10.324, 26.153], [-12.927, -13.299, 26.153], [-12.527, -16.274, 26.153], [-8.464, -9.332, 26.153], [-8.064, -12.307, 26.153], [-15.159, -15.282, 26.153]]}, "run_times": ["search of a film's placings with PET-MAD (124 atoms): 136 s on 16 vCPUs (AMD EPYC).", "r²SCAN+rVV10 relaxation of a slab, 5 runs (44 to 124 atoms): 90 to 1,079 s each on 16 vCPUs (AMD EPYC, Intel Xeon).", "r²SCAN+rVV10 levels of a slab (124 atoms): 179 s on 16 vCPUs (AMD EPYC)."]}